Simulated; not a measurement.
{"subject": "Diffusion of one Mo adatom on Co(0001) with a quarter monolayer of C", "series": ["Adatoms on Co(0001) with a quarter monolayer of C, in which the adatom changes", "Mo adatoms on Co(0001), with a quarter monolayer of an adsorbate, in which the adsorbate changes"], "substrate": "The cell has Co₆₄C₄ and one adatom, in 10.06 × 10.06 Å at 60°, and is 23.3 Å high. It was cut from the hcp crystal (a = 2.516 Å in RPBE, and r²SCAN+rVV10's c/a of 1.626), with close-packed rows along x, and its lowest 32 atoms are held. The added element's arrangement is a chosen model, p(2×2) and begun in the hcp hollows, and wasn't compared with others, such as mixed, clustered or misfitted ones. In RPBE the slab's moments of over 0.3 μB are all parallel. The clean slab was relaxed in each semilocal method, also from one random shake, which found nothing lower by over 0.02 eV. No other reconstruction was tried, whatever the real face does.", "method": {"RPBE": "Plane-wave PAW in the DFT code, with a cutoff of 420 eV (the middle of a smooth one), 3 × 3 k-points centred on Γ, Gaussian smearing of 0.15 eV extrapolated to zero, and a dipole correction. Spin is collinear, with a free moment. Each site and saddle is converged to 0.03 eV/Å on DFT's own forces, and each saddle's DFT curvature along its path is negative or nearly zero, unless a doubt says otherwise. Forces had an SCF tolerance of 1e-6 eV an atom, which is looser than the default. Each energy had the default, and the program's search for lower electronic states. In a magnetic slab that search keeps the order of the slab's moments. Its search took in a site that another search had found, and that proved lower in this method.", "r²SCAN+rVV10": "Converged in the same way at its own lattice constant (-2.1%), with a cutoff of 510 eV. RPBE's points didn't give its barriers, so it had a search of its own, from those paths.", "search": "The learned potential PET-OMat-S v1.0.0, corrected to this case's 25 RPBE points, proposed the structures. From 9 unlike places it found 6 sites and traced 20 paths between sites. Exchange with the surface's atoms isn't covered. Every energy here is DFT's, but which sites a saddle joins, and the stability of each point in other directions, rest on that corrected potential.", "left_out": "The energies have no zero-point or thermal part, and no spin–orbit coupling. The cell is neutral, and the surface has no defects but those named."}, "known_errors": ["No measurement on a strained, capped, alloyed or partly covered metal was compared. Against 87 measured barriers on flat faces, mostly of metals, r²SCAN+rVV10's median error is 26% (0.08 eV), more often too high than too low, which misses our mark of 20%. Between cases that share an adatom or a substrate and differ by over 0.1 eV, it has the right order in 169 of 186 pairs, with a mean error of 47% of the mean difference. The measurements have errors too, and those of different laboratories sometimes differ severalfold. On the 67 that all three have, the median errors are 25% in r²SCAN+rVV10, 26% in PBEsol and 19% in RPBE.", "Against 26 measured adsorption energies of metal atoms, nearly all on metals, r²SCAN+rVV10's median error is 26% (0.53 eV; always guessing the measured median gives 15%), and it binds too strongly in 21. That misses our mark of 10%.", "A harder search from other starts, begun on another potential, was made for 24 random cases of this sort. It changed none of 31 barriers by over 0.03 eV, and 2 more had a value in only one of the searches. Rearranged structures are only met by chance, and it met one over 0.1 eV below the usual search's lowest in 1 of those cases. In one its lowest site was 1.6 eV (20%) higher.", "In 15 random cases on flat metals, two more layers with a finer k-mesh and more vacuum changed barriers by a mean of 0.01 eV (2% of their mean size) and at most 0.03 eV, and adsorption energies by a mean of 0.04 eV (1% or less of their mean size) and at most 0.14 eV. In 1 case the larger cell gave no barrier. In one more the two cells' lowest sites were unlike structures, 2.8 eV apart.", "In 11 random cases on flat metals, a wider cell changed barriers by a mean of 0.01 eV (3% of their mean size) and at most 0.07 eV, and adsorption energies by a mean of 0.04 eV (1% of their mean size) and at most 0.11 eV. In one more the two cells' lowest sites were unlike structures, 1.1 eV apart."], "meanings": "An adsorption energy is from the clean slab and the free atom, and is negative where the atom binds. A barrier for hopping is the highest saddle on the lowest route that was found from the adatom's lowest site to a copy of it, less that site's energy. A structure counts as rearranged, and not as a site, if an atom of the slab has left its place, or if the adatom lies over 2 Å below where it would touch the slab from above (by covalent radii). The capping C isn't counted in that height, so a site may lie between the caps or under them. At a site the C may have moved to the next hollow, but not off the slab.", "doubts": ["Some of these results are doubtful; see the notes after them."], "energies_eV": {"adsorption energy": {"RPBE": -5.285, "r²SCAN+rVV10": -6.101}, "adsorption energy in the rearranged structure": {"RPBE": -6.567}}, "not_found": ["The barrier for hopping in the easiest direction isn't given in r²SCAN+rVV10, as r²SCAN+rVV10's lowest route runs below the site from which it starts, by a DFT point on its path, so the atom may be trapped on the way. That route's top lies 0.65 eV above the site.", "The barrier for hopping in the easiest direction isn't given in RPBE, as the search probably missed a lower route."], "sites_and_saddles_in_RPBE": {"lowest site": {"nearest_neighbours_A": "2 C at 1.91, 2 Co at 2.52, 1 Co at 2.65", "height_over_the_clean_slab's_outermost_atom_A": 1.05, "most_displaced_atom_of_the_slab": "C, by 1.30 Å, with its neighbours 1 Co at 1.86, 1 Mo at 1.91, 1 Co at 1.96, 1 Co at 2.00 Å", "adatom's_Hirshfeld_moment_muB_along_the_top_layer's": 0.46, "change_in_the_work_function_eV": -1.18, "atoms_around_the_adatom_A": "Mo 0.00 0.00 0.00; C -1.63 0.70 -0.72; C -0.21 -1.76 -0.72; Co -0.38 1.32 -2.10; Co 0.96 -0.99 -2.10; Co -1.64 -0.95 -1.85; Co 2.04 1.18 -1.89; Co -2.91 1.23 -1.96; Co -0.39 -3.14 -1.96; C 3.37 1.94 -1.02; Co -0.40 -0.23 -4.02; Co 3.37 -0.97 -2.08; Co 0.84 3.40 -2.08"}, "saddle of the hop, whose barrier isn't given": {"nearest_neighbours_A": "1 C at 1.89, 1 Co at 2.24, 1 Co at 2.49, 1 Co at 2.50", "height_over_the_clean_slab's_outermost_atom_A": 0.88, "most_displaced_atom_of_the_slab": "C, by 0.85 Å", "adatom's_Bader_charge_e": 0.7, "adatom's_Hirshfeld_moment_muB_along_the_top_layer's": -0.06, "change_in_the_work_function_eV": -1.03, "adatom's_rough_share_of_the_motion_along_the_path": 0.3, "atoms_around_the_adatom_A": "Mo 0.00 0.00 0.00; C -1.81 -0.05 -0.54; Co 0.11 -1.26 -1.84; Co 1.33 0.99 -1.86; Co -1.15 1.09 -1.93; Co -2.44 -1.22 -1.81; Co 2.55 -1.22 -1.79; Co 0.08 3.16 -1.81; C 3.88 -0.47 -0.85; Co 1.34 -3.32 -1.83; Co -1.16 -3.36 -1.92; Co -1.16 -0.49 -3.87; Co 1.36 -0.47 -3.83; Co -3.60 0.95 -1.79"}, "other site 1": {"energy_over_the_lowest_site_eV": 0.393, "nearest_neighbours_A": "3 C at 1.95, 1 Co at 2.44", "height_over_the_clean_slab's_outermost_atom_A": 1.38, "most_displaced_atom_of_the_slab": "C, by 1.31 Å, with its neighbours 2 Co at 1.86, 1 Mo at 1.95 Å", "adatom's_Bader_charge_e": 1.18, "adatom's_Hirshfeld_moment_muB_along_the_top_layer's": 0.51, "change_in_the_work_function_eV": -1.43, "atoms_around_the_adatom_A": "Mo 0.00 0.00 0.00; C 1.41 -0.82 -1.07; C 0.00 1.63 -1.07; C -1.41 -0.82 -1.07; Co 0.00 0.00 -2.44; Co 2.55 -0.02 -2.29; Co 1.26 2.22 -2.29; Co 1.29 -2.20 -2.29; Co -1.29 -2.20 -2.29; Co -1.26 2.22 -2.29; Co -2.55 -0.02 -2.30"}, "rearranged structure": {"energy_over_the_lowest_site_eV": -1.282, "nearest_neighbours_A": "3 C at 1.93, 3 Co at 2.65", "height_over_the_clean_slab's_outermost_atom_A": 1.28, "most_displaced_atom_of_the_slab": "C, by 2.36 Å, with its neighbours 1 Co at 1.81, 1 Mo at 1.93, 2 Co at 1.97 Å", "adatom's_Bader_charge_e": 1.22, "adatom's_Hirshfeld_moment_muB_along_the_top_layer's": 0.39, "change_in_the_work_function_eV": -1.53, "atoms_around_the_adatom_A": "Mo 0.00 0.00 0.00; C 1.43 -0.82 -1.00; C -1.43 -0.82 -1.00; C 0.00 1.65 -1.00; Co 0.00 -1.52 -2.17; Co 1.32 0.76 -2.17; Co -1.34 0.77 -2.16; Co -2.57 -1.48 -2.24; Co 0.00 2.97 -2.24; Co 2.58 -1.49 -2.23"}}, "in_the_other_searches": {"r²SCAN+rVV10": {"lowest site": {"nearest_neighbours_A": "2 C at 1.89, 2 Co at 2.49, 1 Co at 2.64", "size_of_the_adatom's_moment_muB": 0.43}, "saddle of the easiest hop": {"nearest_neighbours_A": "2 C at 1.96, 1 Co at 2.56, 1 Co at 2.57", "size_of_the_adatom's_moment_muB": 1.65}}}, "clean_surface": {"work_function_eV": {"RPBE": 5.33, "r²SCAN+rVV10": 5.59}, "top_layer's_d_band_centre_from_the_Fermi_level_eV": {"RPBE": {"Co": -1.45}}, "largest_Hirshfeld_moment_of_an_atom_muB": {"RPBE": 1.9, "r²SCAN+rVV10": 2.0}}, "free_atom": {"moment_muB": {"RPBE": 6.0, "r²SCAN+rVV10": 6.0}}, "notes_on_the_results": {"doubts": ["r²SCAN+rVV10 converged on a lower minimum than the one given, which the search's last paths don't include, so it may have missed a lower site."]}, "run_times": ["r²SCAN+rVV10 relaxation of a bulk metal in the DFT code (2 atoms): 14 s on 8 vCPUs (AMD EPYC).", "r²SCAN+rVV10 relaxation of a clean slab (68 atoms): 349 s on 16 vCPUs (AMD EPYC).", "RPBE relaxation of a bulk metal in the DFT code (2 atoms): 13 s on 8 vCPUs (AMD EPYC).", "RPBE relaxation of a clean slab, 2 runs (68 atoms): 42 to 232 s each on 16 vCPUs (AMD EPYC).", "search for sites and paths on the learned potential PET-OMat-S v1.0.0 (69 atoms): 166 s on 8 vCPUs (AMD EPYC).", "RPBE single points that steer the search in the DFT code, 5 runs (69 atoms): 220 to 392 s each on 16 vCPUs (AMD EPYC, AMD EPYC 9R45, Intel Xeon).", "search for sites and paths on the learned potential PET-OMat-S v1.0.0, corrected to the DFT points so far, 8 runs (69 atoms): 142 to 2,844 s each on 8 vCPUs (AMD EPYC, Intel Xeon).", "RPBE points that settle a minimum, and its search for lower states, in the DFT code, 2 runs (69 atoms): 369 to 384 s each on 16 vCPUs (AMD EPYC, Intel Xeon).", "RPBE points that settle a saddle, and its search for lower states, in the DFT code (69 atoms): 918 s on 16 vCPUs (Intel Xeon).", "RPBE single point of a clean slab, with the search for lower states, in the DFT code (68 atoms): 147 s on 16 vCPUs (AMD EPYC).", "RPBE states of a free atom in the DFT code (1 atoms): 9 s on 8 vCPUs (AMD EPYC).", "r²SCAN+rVV10 single point of a clean slab, with the search for lower states, in the DFT code (68 atoms): 285 s on 16 vCPUs (AMD EPYC).", "r²SCAN+rVV10 states of a free atom in the DFT code (1 atoms): 32 s on 8 vCPUs (AMD EPYC).", "r²SCAN+rVV10 points that settle a minimum, and its search for lower states, in the DFT code, 3 runs (69 atoms): 673 to 4,544 s each on 16 vCPUs (AMD EPYC, Intel Xeon).", "r²SCAN+rVV10 points that settle a saddle, and its search for lower states, in the DFT code, 3 runs (69 atoms): 1,492 to 4,392 s each on 16 vCPUs (AMD EPYC, Intel Xeon).", "r²SCAN+rVV10 single points that steer the search in the DFT code, 6 runs (69 atoms): 301 to 1,771 s each on 16 vCPUs (AMD EPYC, AMD EPYC 9755, Intel Xeon).", "search for sites and paths on the learned potential PET-OMat-S v1.0.0, corrected to the DFT points so far, 4 runs (69 atoms): 337 to 770 s each on 16 vCPUs (AMD EPYC, Intel Xeon).", "RPBE points that settle a minimum, and its search for lower states, in the DFT code, 2 runs (69 atoms): 28 to 32 s each on one H100.", "RPBE single points that steer the search in the DFT code (69 atoms): 23 s on one H100.", "r²SCAN+rVV10 points that settle a minimum, and its search for lower states, in the DFT code (69 atoms): 69 s on one H100."]}